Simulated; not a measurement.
{"formula": "Mn2NiPt5", "space_group": "Pbam", "property": "magnetic ground state among collinear orders", "method": {"name": "r²SCAN", "program": "dft", "known_error": "On metals of V to Ni other than oxides and halides in our tests, it told rightly whether a magnet has a net moment or is an antiferromagnet in 82 of 96, made strong magnets' net moments 14% too large on average, and gave moments to 13 of 22 that have no magnetic order. Its competing phases and elements may have used any of our builds. Put on one zero, their energies agreed within 0.13 meV per atom in nine of ten, but about one magnetic run in fifty ended in another state."}, "notes": ["The moments are spins alone, and a site's is that within a sphere whose radius is about 0.4 of its atom's shortest bond.", "A label such as Pt1 counts that element's sites, in the structure's order.", "The values with spin–orbit coupling rest on a further run, with no atom moved and the spins started along c. All the others leave it out.", "The polarisation is averaged over about 0.1 eV.", "Moments that are too large can reverse the polarisation's sign, as they do in iron.", "In our tests r²SCAN made most magnetic metals' net moments too large, a few by over half. A weak moment can be several times too large, and even a large one may not be real."], "caution": "Some of these results are doubtful; see the notes after them.", "values": {"magnetic_order": "ferromagnetic", "kind_of_order_is_decided_in_this_method": true, "net_moment_μB_per_formula_unit": 10.11, "magnetisation_T": 1.02, "site_moments_μB": {"Mn": 3.97, "Ni": 1.0, "Pt1": 0.24, "Pt2": 0.27, "Pt3": 0.26}, "spin_polarisation_at_fermi_level_percent": 1, "with_spin_orbit": {"sizes_of_spin_moments_μB": {"Mn": 3.95, "Ni": 0.98, "Pt": 0.24}, "net_spin_moment_μB_per_formula_unit": 9.93}, "without_it_on_the_same_k_points": {"sizes_of_spin_moments_μB": {"Mn": 3.97, "Ni": 1.01, "Pt": 0.26}, "net_spin_moment_μB_per_formula_unit": 10.06}, "list_of_orders": [{"order": "parallel spins", "energy_meV_per_magnetic_atom": 0}, {"order": "spins opposed in none of the Mn–Mn pairs at 3.81 Å, all at 3.85 Å and none at 3.88 Å", "energy_meV_per_magnetic_atom": 34}, {"order": "spins opposed in none of the Mn–Mn pairs at 3.81 Å, half at 3.85 Å and none at 3.88 Å", "energy_meV_per_magnetic_atom": 51}, {"order": "spins opposed in none of the Mn–Mn pairs at 3.81 Å, none at 3.85 Å and all at 3.88 Å", "energy_meV_per_magnetic_atom": 51}, {"order": "spins opposed in all of the Mn–Mn pairs at 3.81 Å, all at 3.85 Å and none at 3.88 Å", "energy_meV_per_magnetic_atom": 51}]}, "structure": {"cell": {"a": 5.454, "b": 10.899, "c": 3.88}, "sites": [["Mn", "4g", 0.2432, 0.3746, 0], ["Ni", "2b", 0, 0, 0.5], ["Pt", "2d", 0, 0.5, 0.5], ["Pt", "4g", 0.2365, 0.119, 0], ["Pt", "4h", 0.0117, 0.7545, 0.5]], "relaxed_in": "r²SCAN", "starting_structure": "a calculated one from the Alexandria database"}, "ground_state": {"method": "r²SCAN", "program": "dft", "energy_above_hull_meV_per_atom": 1}, "notes_on_the_results": {"notes": ["By their coarse meshes of k-points, the list's energies can be several meV off.", "This is the lowest state found from 15 collinear starts. The list's distances and energies, per Mn or Ni atom, are from rougher runs with fewer k-points, on the structure relaxed from parallel spins. With the two compared states relaxed and with the full k-points, the best other state of short period (spins opposed in none of the pairs at 3.81 Å, none at 3.85 Å and all at 3.88 Å) lies 47 meV per Mn or Ni atom higher. An order that turns over less often, as with two layers up and two down, or unevenly, as with one spin in four, lies closer to parallel spins, at +34 meV per Mn or Ni atom in the rougher runs, but isn't counted as the best other state. The list leaves out further states, from +52 up."]}}